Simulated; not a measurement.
{"formula": "ZnInAlTeSe3", "space_group": "P1", "property": "Pockels effect", "method": {"name": "r²SCAN perturbation theory for χ⁽²⁾, the Raman tensors and the Born charges, and r²SCAN+rVV10 finite displacements for the vibrations at Γ, in a clamped cell at 0 K and at low optical frequency", "program": "The DFT code, with our own scripts for combining those by Veithen, Gonze and Ghosez's formula", "known_error": "In our tests on ten bulk crystals with gaps over 1.5 eV in r²SCAN, a main entry was typically 16% from the measured one and 0.6 to 1.3 times it, but three or four times off against films of AlN and GaN, and other entries were rougher."}, "notes": ["r is in Voigt's notation, with x along a, y along b and z normal to both. Symmetry gives the entries that aren't listed, and all change sign in the inverted crystal.", "Each largest value is over all polarisations of the light and directions of the field. The field's sense, which isn't given, is the one that makes r positive, and its parts' signs follow that.", "A field E changes the refractive index n by −n³rE/2.", "The electrons' and the ions' parts are given for the six largest entries only.", "The values leave out spin–orbit coupling.", "The remaining notes are on the crystal's structure and ground state.", "The gap in r²SCAN+rVV10 is typically 20 to 30% too narrow, by our tests."], "structure": {"cell": {"a": 5.679, "b": 5.689, "c": 7, "alpha": 112.79, "beta": 113.14, "gamma": 90.7}, "sites": [["Zn", "1a", 0, 0, 0], ["In", "1a", 0.2275, 0.7398, 0.4872], ["Al", "1a", 0.4854, 0.516, 0.0021], ["Te", "1a", 0.6385, 0.1592, 0.73], ["Se", "1a", 0.1011, 0.6071, 0.7556], ["Se", "1a", 0.3877, 0.3604, 0.2429], ["Se", "1a", 0.8361, 0.891, 0.2421]], "relaxed_in": "r²SCAN+rVV10", "starting_structure": "a calculated one from the Open Quantum Materials Database"}, "values": {"largest_r_pm_per_V": 5.95, "largest_n3r_pm_per_V": 110, "largest_n3r_over_the_permittivity_along_the_field_pm_per_V": 10.7, "of_the_largest_r": {"light_polarised": "at θ = 64° from z and φ = 48° from x", "field": "at θ = 44° from z and φ = 48° from x", "electrons_part_pm_per_V": 4.28, "ions_part_pm_per_V": 1.68, "clamped_permittivity_along_the_field": 10.2, "vibrations_that_give_most": [{"frequency_cm-1": 105, "part_pm_per_V": 1.32, "kinetic_energy": "62% on Se and 23% on In"}, {"frequency_cm-1": 101, "part_pm_per_V": 0.65, "kinetic_energy": "70% on Se and 12% on In"}]}, "r_pm_per_V": {"r63": -4.26, "r41": -3.34, "r52": -3.34, "r23": -1.1, "r11": -1.07, "r53": -0.73, "r42": -0.7, "r22": -0.64, "r21": -0.64, "r31": -0.61, "r62": -0.59, "r51": 0.59, "r12": -0.41, "r61": -0.4, "r33": 0.2, "r13": 0.08, "r43": -0.07, "r32": -0.05}, "electrons_parts_pm_per_V": {"r63": -3.14, "r41": -3.19, "r52": -3.13, "r23": -0.64, "r11": -0.68, "r53": -0.5}, "ions_parts_pm_per_V": {"r63": -1.12, "r41": -0.16, "r52": -0.21, "r23": -0.46, "r11": -0.4, "r53": -0.23}, "refractive_indices_for_light_polarised": {"at θ = 78° from z and φ = −46° from x": 2.575, "at θ = 17° from z and φ = 86° from x": 2.608, "at θ = 77° from z and φ = −138° from x": 2.659}}, "ground_state": {"method": "r²SCAN+rVV10", "program": "dft", "energy_above_hull_meV_per_atom": 33, "magnetic_order": "none"}, "notes_on_the_results": {"notes": ["The electrons' response keeps r²SCAN's own gap, which is about 1.8 eV on its k-mesh, though a mesh can miss the band edges. The cell is clamped, as above its acoustic resonances, so the part that a piezoelectric strain adds is left out.", "The product n³r is largest for about the same light and field as r.", "The ratio of n³r to the clamped permittivity along the field is largest for about the same light and field as r."]}, "run_times": {"this_property": ["r²SCAN DFPT Raman tensors and χ⁽²⁾ with their ground state (7 atoms, 4×4×4 k-mesh, 448-point k-mesh for the density and further k-points of its own for the field's response): 5.8 min on 16 vCPUs (AMD EPYC).", "r²SCAN+rVV10 finite-difference Γ-point phonons with their ground state (7 atoms, 96 k-points): 3.0 min on 16 vCPUs (Intel Xeon).", "r²SCAN DFPT permittivity and Born charges with their ground state (7 atoms, 96 k-points, 294-point k-mesh for the density and further k-points of its own for the field's response): 2.1 min on 16 vCPUs (AMD EPYC).", "Together these used 2.9 vCPU-hours."]}}